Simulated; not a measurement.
{"formula": "Fr2Li3Br5", "space_group": "C2/m", "property": "refractive index and optical absorption", "method": {"name": "r²SCAN+rVV10 by independent particles, moved to HSE06's gap, without excitons, local fields, phonons or spin–orbit coupling", "program": "dft", "known_error": "In our tests on 54 crystals with direct gaps over 1.2 eV, it missed the refractive index measured below the gap by 3% on average, while Abbe numbers were about a quarter too high, and absorption near the edge was often only half the measured."}, "notes": ["The onsets rest on HSE06's gap, which is too narrow in such halides, and leave out excitons, which lower a real edge and so take back part of that error. In our tests on five, that gap lay from 1.5 eV under the measured edge of absorption to 0.3 above it.", "The remaining notes are on the crystal's structure and ground state.", "Nearly all the compounds of Fr from which the hull is built are copies of like elements' compounds, so a missing competing phase is likelier than usual.", "The gap of a halide in r²SCAN+rVV10 is typically 25 to 35% too narrow, by our tests.", "With spin–orbit coupling a gap in r²SCAN+rVV10 is usually too narrow, so it needn't be nearer the real one than the gap without."], "caution": "Some of these results are doubtful; see the notes after them.", "values": {"refractive_index_at_long_wavelengths": 1.73, "electronic_permittivity": 2.99, "refractive_index_at_589_nm": 1.76, "refractive_index_at_589_nm_by_polarisation": {"at 4° from c": 1.75, "along b": 1.75, "nearly perpendicular to the bc plane": 1.77}, "birefringence_at_long_wavelengths": 0.014, "birefringence_at_589_nm": 0.015, "abbe_number": 38, "onset_of_direct_absorption_at_1_per_μm_eV": 5.44, "onset_above_band_gap_eV": 0.12, "onset_of_direct_absorption_at_10_per_μm_eV": 6.62, "direct_absorption_at_589_nm_per_μm": 0, "efficiency_of_an_ideal_solar_cell_0.5_μm_thick_by_direct_absorption_percent": 0.0}, "structure": {"cell": {"a": 15.972, "b": 4.316, "c": 10.03, "beta": 114.79}, "sites": [["Fr", "4i", 0.189, 0, 0.7256], ["Li", "2a", 0, 0, 0], ["Li", "4i", 0.4539, 0, 0.7077], ["Br", "2d", 0, 0.5, 0.5], ["Br", "4i", 0.1294, 0, 0.3001], ["Br", "4i", 0.4036, 0, 0.0607]], "relaxed_in": "r²SCAN+rVV10", "starting_structure": "a guess, made by putting other elements into another crystal's structure, with its cell estimated from like compounds, by learned potentials and a fit to DFT's volumes"}, "ground_state": {"method": "r²SCAN+rVV10", "program": "dft", "energy_above_hull_meV_per_atom": 12, "magnetic_order": "none"}, "notes_on_the_results": {"notes": ["Every transition is moved up by 0.57 eV, which makes the least direct gap 5.33 eV, as in HSE06. That is also its band gap.", "The transition across r²SCAN+rVV10's least direct gap, at Γ, is allowed: its Kane energy 2|p|²/m is 2.47 eV, as a mean over polarisations.", "Some polarisation reaches 1 per μm at 5.34 eV, and at 5.57 eV all of them do, a spread of 0.23 eV. The first polarisation lies at 11° from c and the last at 39° from a, 86° apart.", "Up to 12 eV, the mean ε₂, smoothed by 0.1 eV, has peaks of 4.3 at 8.1 eV and 4.5 at 10.2 eV.", "Spin–orbit coupling, which is left out, narrows the least direct gap by 0.17 eV, and may move the onsets by as much."]}, "run_times": {"this_property": ["HSE06 single point with band energies (10 atoms, 20 k-points, bands at 4 k-points): 13 s on 16 vCPUs (Intel Xeon).", "r²SCAN+rVV10 single point with independent-particle optics, 2 runs (10 atoms, 60 k-points): 71 s (1 k-point for the optics, 31 empty bands) and 17 min (55 empty bands, k·p interpolation between the k-points) on 4 vCPUs (Intel Xeon).", "Together these used 77 vCPU-minutes."]}}